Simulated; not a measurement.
{"property": "binding energies and charge levels of a defect pair", "host": "β-Ga₂O₃", "formula": "Ga2O3", "space_group": "C2/m", "defect": "Be on a site of Ga next to F on a site of O", "symbol": "Be_Ga–F_O", "method": "The defects' values and the gaps are calculated by DFT, and not measured. The main ones are the hybrid HSE06's, with PBE0's and r²SCAN's beside them where those were obtained. The program is the DFT code, a plane-wave PAW code, at 420 eV, with one mean-value k-point in each supercell. In every functional the cell is held at r²SCAN's lattice, and the host's sites and the distances between them are r²SCAN's. At each charge r²SCAN relaxed many starts in the small cell (sites, bonds made or broken, spins and random moves), and the best of those in the main cell. HSE06 then relaxed the best few at the charges that might be stable, with further starts where a carrier might settle on one atom. PBE0, whose gap is wider, relaxed HSE06's lowest states again. Charged cells have Kumagai and Oba's correction (Phys. Rev. B 89, 195205), by our own code, with the static permittivity. Band edges are the perfect crystal's in the same functional, a hybrid's from a coarse mesh plus r²SCAN's change to a fine one, and they aren't shifted to the measured gap. As a check of the size, r²SCAN's lowest structures were relaxed again in the large cell. There is no spin–orbit coupling, dispersion term or vibrational energy. Each run's spin is collinear and fixed. Open shells with no net spin were tried only on dangling bonds in a covalent crystal, or where some moments had turned over by themselves. Holes on separate anions were mostly tried only with parallel spins, so their net spin is undecided.", "known_error": "Against 60 measured levels of pairs, most of them in Si and none a deep one in an oxide, this method's HSE06 missed by 0.09 eV on average and by at most 0.42, so close levels or spins may be in the wrong order, and 14 of the 60 came out metastable or at or beyond a band's edge. Against 18 measured binding energies HSE06 missed by 0.21 eV on average and by at most 0.74, nearly always binding too strongly. Other functionals' values weren't checked against measurements. Levels in wide-gap oxides and nitrides are probably less sure, since they move with the share of exact exchange. The large cell moved about 95% of r²SCAN's levels and bindings by 0.09 eV or less, though it tends to move a layered host's further. Searching 61 defects again, with three times the random moves, found a lower state in HSE06 for 5 of them, by 0.2 to 0.5 eV, and at 7 of 183 stable charges.", "definitions": "The two parts are nearest neighbours of their kinds of site, and an interstitial lies beside its partner or on an atom beside it. A binding energy is the separate parts' energy less the pair's, so it's positive where they attract. At a fixed charge the parts share it in the cheapest way that their counted states allow, which may leave a hole (h⁺) or an electron (e⁻) to the crystal. At a given Fermi level each has its own stable charge, and electrons come and go at that level. A neutral defect is the lowest of its neutral state and its charged ones with their carriers given to the crystal, at the band's edge or self-trapped. Each charge has the lowest sites, shape and spin that were found for it, so a level may join states on unlike sites. Levels are thermodynamic. Stable charges, structures and unlabelled values are HSE06's. A level at or just beyond an edge is of a localised state, and may lie inside the real gap, above all where HSE06's is too narrow. Another functional's values are for the same charges, from its own valence band, and may lie outside its own gap. They're left out where no such state was obtained in it, or its lowest isn't counted. A state isn't counted if a carrier has over 30% of its weight spread on the far half of the atoms, so shallow, hydrogen-like levels are missing, and such a donor or acceptor shows as charged across the gap. Nor is one in which the host breaks down at an extreme charge, by joining its anions with more holes than the parts bring or by further atoms leaving their sites, though most that have a milder charge's shape do count, as do most pairs with v_O at +2. Such states weren't searched in full. A state's energy is its cell's less the perfect cell's, with its electrons exchanged at the valence band's top and no reservoir for its atoms. Its nearest atoms are in Å from its middle. An atom's moment is the spin in its share of the cell, which can be a neighbour's dangling bond's. A small v is a vacancy.", "notes_with_values_in_HSE06_unless_they_name_another_method": ["Some of these results are doubtful; see the notes after them."], "band_gap_eV": {"HSE06": 4.18, "PBE0": 4.9, "r2SCAN": 3.03}, "binding_energies": {"at_fixed_charge": [{"reaction": "Be_Ga(0) + F_O(+1) → Be_Ga–F_O(+1)", "binding_eV": {"HSE06": 0.4, "PBE0": 0.39, "r2SCAN": 0.52}}, {"reaction": "Be_Ga(-1) + F_O(+1) → Be_Ga–F_O(0)", "binding_eV": {"HSE06": 1.13, "PBE0": 1.13, "r2SCAN": 1.1, "r2SCAN_in_the_large_cell": 1.1}}], "by_fermi_level_in_HSE06": [{"fermi_level": "the host's own trapped hole's", "reaction": "Be_Ga(+1) + F_O(+1) + e⁻ → Be_Ga–F_O(+1)", "doubt": "Undecided, since in HSE06 it would move by -0.8 eV with the rearranged states that aren't counted.", "binding_eV": {"HSE06": 0.08}}, {"fermi_level": "mid-gap", "reaction": "Be_Ga(-1) + F_O(+1) → Be_Ga–F_O(0)", "binding_eV": {"HSE06": 1.13}}, {"fermi_level": "the conduction band's bottom", "reaction": "Be_Ga(-1) + F_O(+1) → Be_Ga–F_O(0)", "binding_eV": {"HSE06": 1.13}}], "between_neutral_defects_in_HSE06": {"binding_eV": {"HSE06": 4.12}, "with_their_carriers_in_the_crystal": ["F_O(+1)"]}, "further_apart_in_r2SCAN": {"charge": 0, "about": "Some pairings beyond nearest neighbours, on the nearest pair's kinds of site, each relaxed once at its spin, with no search. A negative energy means that it's bound more strongly.", "pairings": [{"sites_apart_Å": 3.3, "energy_above_the_nearest_pair_eV": {"r2SCAN": 0.74}}, {"sites_apart_Å": 3.3, "energy_above_the_nearest_pair_eV": {"r2SCAN": 0.8}}, {"sites_apart_Å": 3.55, "energy_above_the_nearest_pair_eV": {"r2SCAN": 0.78}}, {"sites_apart_Å": 4.29, "energy_above_the_nearest_pair_eV": {"r2SCAN": 0.7}}, {"sites_apart_Å": 4.49, "energy_above_the_nearest_pair_eV": {"r2SCAN": 0.82}}]}}, "stable_charges_in_HSE06": [1, 0], "charge_transition_levels": [{"transition": "(+1/0)", "above_valence_band_eV": {"HSE06": 0.46, "PBE0": 0.85, "r2SCAN": -0.19}, "below_conduction_band_in_HSE06_eV": 3.72}], "parts_alone": {"Be_Ga": {"stable_charges_in_HSE06": [1, 0, -1], "charge_transition_levels": [{"transition": "(+1/0)", "above_valence_band_eV": {"HSE06": 0.55, "PBE0": 0.94, "r2SCAN": -0.1, "r2SCAN_in_the_large_cell": -0.08}, "below_conduction_band_in_HSE06_eV": 3.63}, {"transition": "(0/-1)", "above_valence_band_eV": {"HSE06": 1.2, "PBE0": 1.59, "r2SCAN": 0.4, "r2SCAN_in_the_large_cell": 0.39}, "below_conduction_band_in_HSE06_eV": 2.99}]}, "F_O": {"stable_charges_in_HSE06": [1], "charge_transition_levels": []}}, "states": [{"method": "HSE06", "charge": 1, "stable_for_fermi_levels_eV": [0.0, 0.46], "net_spin_μB": 1, "structure": "One Be lies on a 4-fold site of Ga, with 3 O at 1.59 to 1.74 Å and 1 F at 1.71 Å. One F lies 0.32 Å from a 3-fold site of O, with 1 Be at 1.71 Å, 2 Ga at 2.21 to 2.29 Å and 5 O at 2.62 to 2.85 Å. Those two atoms are 1.71 Å apart. Its largest moments, in μB, are 0.75 on O and 0.20 on O.", "energy_eV": {"HSE06": 3447.108}, "of_which_Kumagai_Oba_correction_eV": 0.043, "nearest_atoms": ["Be 0.18 0.07 0.83", "F -0.18 -0.07 -0.83", "O 1.12 1.35 0.94", "O -1.07 -0.01 1.88", "O 1.08 -1.40 1.04", "Ga 0.12 -1.62 -2.38", "Ga 0.13 1.59 -2.38", "O 0.68 -1.55 3.43"], "next_state_found": {"method": "HSE06", "higher_by_eV": {"HSE06": 0.04}, "net_spin_μB": 1, "structure": "One Be lies on a 4-fold site of Ga, with 3 O at 1.57 to 1.78 Å and 1 F at 1.67 Å. One F lies 0.30 Å from a 4-fold site of O, with 1 Be at 1.67 Å, 3 Ga at 2.24 to 2.38 Å and 8 O at 2.63 to 2.81 Å. Those two atoms are 1.67 Å apart. Its largest moments, in μB, are 0.90 on O."}}, {"method": "HSE06", "charge": 0, "stable_for_fermi_levels_eV": [0.46, 4.18], "net_spin_μB": 0, "structure": "One Be lies 0.50 Å from a 4-fold site of Ga, with 3 O at 1.57 to 1.61 Å. One F lies on a 3-fold site of O, with 2 Ga at 2.01 Å, 1 Be at 2.35 Å and 1 O at 2.57 Å. Those two atoms are 2.35 Å apart.", "energy_eV": {"HSE06": 3447.57}, "of_which_Kumagai_Oba_correction_eV": 0, "nearest_atoms": ["Be 0.30 0.00 1.14", "F -0.30 0.00 -1.14", "O 1.08 -1.35 0.98", "O 1.08 1.35 0.98", "O -1.08 0.00 1.96", "Ga 0.06 -1.57 -2.34", "Ga 0.06 1.57 -2.35", "O 0.21 0.00 -3.66"], "next_state_found": {"method": "HSE06", "higher_by_eV": {"HSE06": 0.15}, "net_spin_μB": 0, "structure": "One Be lies 0.54 Å from a 4-fold site of Ga, with 3 O at 1.56 to 1.57 Å. One F lies on a 4-fold site of O, with 3 Ga at 2.07 to 2.17 Å, 1 Be at 2.40 Å and 3 O at 2.59 to 2.62 Å. Those two atoms are 2.40 Å apart."}}], "search": {"charges_tried": [-2, -1, 0, 1, 2], "r2SCAN_relaxations_in_the_small_cell": 273, "r2SCAN_relaxations_in_the_main_cell": 22, "HSE06_relaxations": 13}, "host_crystal": {"lattice": "relaxed in r²SCAN", "primitive_cell_Å": ["0.0000 3.0389 0.0000", "-1.3883 0.0000 5.6397", "6.1273 -1.5195 0.0024"], "atoms_Å": ["Ga 0.7000 0.0000 1.6630", "Ga 4.0390 1.5195 3.9792", "Ga 3.9246 0.0000 1.0480", "Ga 0.8144 1.5195 4.5941", "O 1.1667 0.0000 3.4363", "O 3.5723 1.5195 2.2059", "O 2.0360 0.0000 0.3591", "O 2.7030 1.5195 5.2830", "O 5.0319 0.0000 4.2674", "O -0.2929 1.5195 1.3748"], "static_permittivity_in_r2SCAN_xx_yy_zz": [10.2, 10.4, 12.2], "supercells": {"small": {"atoms": 80, "nearest_image_Å": 9.5}, "main": {"atoms": 170, "nearest_image_Å": 12.6, "matrix": [[-2, -2, -1], [-4, 1, 0], [1, -1, -2]], "k_point": [0.23, -0.188, -0.083]}, "large": {"atoms": 340, "nearest_image_Å": 16.3}}}, "notes_on_the_results": {"notes_with_values_in_HSE06_unless_they_name_another_method": ["Be_Ga(+2) has a state in which atoms of the host have joined or left their sites to take the further holes, which isn't counted. It would lie under the less positive charges for a Fermi level below 0.79 eV.", "In HSE06 the host traps a hole by itself, 0.24 eV from the band's edge, so a further one that a defect holds no more than 0.05 eV deeper isn't counted."]}, "run_times": ["search of many r²SCAN relaxations, four at a time, in the small cell, 8 runs (80 atoms): 686 to 1,719 s each on 16 vCPUs (AMD EPYC).", "r²SCAN relaxation, in the main cell, 28 runs: 52 to 373 s each on 8 vCPUs (AMD EPYC, Intel Xeon).", "HSE06 band edges, in the primitive cell (10 atoms): 16 s on 32 vCPUs (AMD EPYC).", "r²SCAN band edges, in the primitive cell, 2 runs (10 atoms): 4 to 44 s each on 32 vCPUs (AMD EPYC).", "HSE06 relaxation, in the main cell, 14 runs: 7 to 23 s each on one H100.", "r²SCAN relaxation, in the large cell: 58 s on 32 vCPUs (AMD EPYC).", "r²SCAN relaxation, in the large cell, 3 runs: 6 to 23 s each on one H100.", "PBE0 relaxation, in the main cell, 4 runs: 6 to 10 s each on one H100.", "PBE0 band edges, in the primitive cell (10 atoms): 13 s on 32 vCPUs (AMD EPYC)."]}